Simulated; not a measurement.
{"formula": "FeAl", "space_group": "Cmmm", "property": "magnetocrystalline anisotropy and orbital moments", "method": {"name": "r²SCAN with spin–orbit coupling, in the projected form, by second variation, summed by tetrahedra, without the spins' canting", "program": "dft", "known_error": "On 20 ferromagnetic metals in our tests, given their measured structures and orders, it had the measured easy direction for 16 and the anisotropy constant within a factor of two for 10, but another order can reverse its sign. r²SCAN has no unique form for spins that can tilt. On 60 random magnets with small cells, in the DFT code but with smearing, older PAW data and coarser k-meshes, the spin–orbit part in its multicollinear form, which we trust less, differed from the projected form's by a median of 21%, and had the other sign for 6."}, "notes": ["The anisotropy is for 0 K, and includes the dipolar energy. We haven't tested the orbital moments against measurements.", "The remaining notes are on the crystal's structure and ground state.", "r²SCAN puts the magnetic metals Cr, Fe and Co too low in energy beside many of their compounds, so one that has been made can seem unstable, most of all where that element is among its competing phases.", "r²SCAN can give a metal moments that are too large, or that the real one lacks, and can choose the wrong order."], "caution": "The crystal's structure or ground state is in some doubt; see the notes after the results.", "structure": {"cell": {"a": 3.849, "b": 11.851, "c": 3.356}, "sites": [["Fe", "2a", 0, 0, 0], ["Fe", "4j", 0, 0.1589, 0.5], ["Al", "2c", 0.5, 0, 0.5], ["Al", "4i", 0, 0.3274, 0]], "relaxed_in": "r²SCAN", "starting_structure": "a calculated one from the Alexandria database"}, "values": {"anisotropy_constant_MJ_per_m3": 0.31, "anisotropy_energy_meV_per_magnetic_atom": 0.049, "easy_axis": "[210]", "hard_axis": "[1 −0.21 0]", "direction_is_clear_of_the_k_point_error": true, "orbital_moments_μB": {"spins along [210]": {"Fe1": 0.047, "Fe2": 0.06}, "spins along c": {"Fe1": 0.049, "Fe2": 0.056}}}, "ground_state": {"method": "r²SCAN", "program": "dft", "energy_above_hull_meV_per_atom": 16, "magnetic_order": "antiferromagnetic"}, "notes_on_the_results": {"notes": ["In the calculated order, spins are parallel out to 2.52 Å, and opposed in half of the Fe2–Fe2 pairs at 2.89 Å and in none of the Fe1–Fe1 pairs at 3.36 Å. An element's sites are numbered as they come in the structure. The real crystal's pattern can be another.", "Spin–orbit coupling is added to the collinear state by second variation. In r²SCAN the spin moments within atomic spheres are Fe1 ±2.57, Fe2 ±2.36 μB.", "The easiest direction is [210]. Spins along c cost 0.049 meV per magnetic atom more, and along [1 −0.21 0], the hardest, 0.086. The barrier between the first two is K = 0.309 MJ/m³, to within about 0.013 from the k-points and how they are summed. The order has less symmetry than the crystal, and this is for the domain whose spins are reversed by the shortest step along [1 −1 0] and kept by that along [110].", "In meV per magnetic atom, the energy along c less that along [210] is made of +0.063 from spin–orbit coupling in second variation with smearing, +0.000 from removing the smearing and −0.013 from the dipolar fields between the atoms (without a sample's shape). Half the change in each element's spin–orbit energy is Fe +0.062, Al +0.000. That splits what two elements cause together equally between them, and would add up to the first part if second order were exact.", "Orbital moments are means over a site's atoms, projected on orthogonalised (Löwdin) atomic orbitals, in second variation, and positive where parallel to the atom's spin.", "The dipolar part is summed over the spin density of the run without spin–orbit coupling. It leaves out each atom's field on itself, taking an atom to be all the points that lie nearest to it. With touching spheres as the atoms, it would be −0.014 meV per magnetic atom, in place of −0.013.", "In its projected form, r²SCAN sees the spin density only along the direction that is being tested, so a tilt of the spins away from that direction has no exchange field. Symmetry lets the spins cant when they lie along some of these directions. The projected form leaves out the energy of that canting, which can exceed the whole anisotropy, and reverse its sign.", "The finest k-mesh has 2,160 points. The directions' energies are summed on it by tetrahedra, which have no smearing but converge more slowly with the k-mesh. The density, the spin and orbital moments and the elements' shares have a Gaussian smearing of 0.1 eV. The PAW data and the cutoff, of 561 eV, are the defaults of the DFT code.", "The remaining notes are on the crystal's structure and ground state.", "The crystal's relaxation moved far from the starting structure.", "In its magnetic order, a distortion strains the crystal by up to 0.9% and shifts atoms by up to 0.03 Å, which is averaged out in the structure that is given."]}, "run_times": {"this_property": ["r²SCAN single point (12 atoms, 270 k-points, spin-polarised): 22 s on 4 vCPUs (Intel Xeon).", "NumPy and SciPy, dipolar sum over the spin density: 4 s on 4 vCPUs (Intel Xeon).", "r²SCAN single point with force-theorem magnetic anisotropy, continued from the converged state (12 atoms, 270 k-points, 2,160-point k-mesh for the non-self-consistent bands, spin-polarised): 9.0 min on 4 vCPUs (Intel Xeon).", "Together these used 38 vCPU-minutes."]}}